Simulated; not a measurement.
{"formula": "Mg3In2Sn2", "space_group": "C2/m", "property": "plasma frequency and Fermi velocity", "method": {"name": "r²SCAN", "program": "The DFT code and BoltzTraP2 26.3.1", "known_error": "In our tests on 28 metals, its plasma frequencies missed the measured ones by 13% in the median and were mostly too high, most of all in the magnets Fe and FeSn, at 1.7 and 2.6 times the measured."}, "notes": ["BoltzTraP2 interpolated the bands from 853 irreducible k-points. The sums over the Fermi surface are at 300 K, without spin–orbit coupling. The plasma frequency is Drude's, unscreened. All electrons are taken to have one mean free path λ, which isn't calculated. Correlations that make electrons heavier are left out.", "The remaining notes are on the crystal's structure and ground state.", "r²SCAN puts grey tin, the reference for Sn, about 0.1 eV per atom too far below white tin, the metal (against the real difference in Mehl et al., arXiv:2010.07168). So a metal's formation energy can be about 0.1 eV too high for each Sn atom, as our fit to measured intermetallics also finds, with a wide scatter. That changes its energy above the hull only where elemental Sn is a competing phase."], "values": {"plasma_frequency_eV": 5.0, "rms_fermi_velocity_1e5_m_per_s": 8.9, "resistivity_times_mean_free_path_1e-16_ohm_m2": 18.5, "lowest_plasma_frequency_eV": 4.17, "highest_plasma_frequency_eV": 5.55, "resistivity_times_mean_free_path_along_best_axis_1e-16_ohm_m2": 15.7, "resistivity_times_mean_free_path_along_worst_axis_1e-16_ohm_m2": 24.5}, "structure": {"cell": {"a": 15.374, "b": 4.456, "c": 5.258, "beta": 96.32}, "sites": [["Mg", "2a", 0, 0, 0], ["Mg", "4i", 0.2674, 0, 0.2572], ["In", "4i", 0.0993, 0, 0.5451], ["Sn", "4i", 0.3692, 0, 0.814]], "relaxed_in": "r²SCAN", "starting_structure": "a calculated one from the Alexandria database"}, "ground_state": {"method": "r²SCAN", "program": "dft", "energy_above_hull_meV_per_atom": 87, "magnetic_order": "none"}, "notes_on_the_results": {"notes": ["The plasma frequency is 5.55 eV at 2° from the normal to the bc plane, 5.18 along b and 4.17 at 2° from c, with a root mean square of 5.00. On their own k-mesh, these sums have 0.31 states per eV and atom at the Fermi level.", "The resistivity times λ is 15.7 × 10⁻¹⁶ Ω m² normal to the bc plane, 17.3 along b and 24.5 along c, with a harmonic mean of 18.5."]}, "run_times": {"this_property": ["r²SCAN single point with band energies, 5 runs (7 atoms, 240 k-points): from 7 s (bands at 113 k-points) to 18 s (bands at 853 k-points) on 16 vCPUs (AMD EPYC), summing to 60 s.", "BoltzTraP2, band interpolation and Boltzmann transport, 3 runs (7 atoms): from 10 s (4 bands, 113 irreducible k-points) to 13 s (5 bands, 357 irreducible k-points) on 4 vCPUs (AMD EPYC), summing to 35 s.", "Together these used 18 vCPU-minutes."]}}